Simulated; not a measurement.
{"formula": "RuRhCuSi", "space_group": "F-43m", "property": "Mössbauer parameters", "of": {"nucleus": "99Ru"}, "method": {"name": "r²SCAN", "program": "dft", "known_error": "In our tests its isomer shifts missed 11 measured ones by 0.06 mm/s on average, of a range of 1.9."}, "notes": ["The parameters are for atoms at rest. Velocities are for the γ ray of 89.4 keV.", "The isomer shift is against Ru metal, from the density at the nucleus by a straight line that is fitted to the measured shifts of 11 sites. Four of those are complex ions, which we calculated in salts of our own choice."], "values": {"sites": {"Ru": {"isomer_shift_mm_per_s": -0.5, "quadrupole_coupling_mm_per_s": 0}}}, "structure": {"cell": {"a": 5.838}, "sites": [["Ru", "4a", 0, 0, 0], ["Rh", "4b", 0.5, 0.5, 0.5], ["Cu", "4c", 0.25, 0.25, 0.25], ["Si", "4d", 0.75, 0.75, 0.75]], "relaxed_in": "r²SCAN", "starting_structure": "a calculated one from the Alexandria database"}, "ground_state": {"method": "r²SCAN", "program": "dft", "energy_above_hull_meV_per_atom": 77, "magnetic_order": "none"}, "notes_on_the_results": {"notes": ["By Löwdin's projections, Ru's d orbitals hold 7.60 electrons. These counts move charge from anions to cations, so they compare only between sites with like neighbours, and to about 0.03 electron."]}, "run_times": {"this_property": ["r²SCAN single point with electric field gradients, 2 runs (4 atoms): 24 s (20×20×20 k-mesh) and 45 s (27×27×27 k-mesh) on 4 vCPUs (Intel Xeon).", "r²SCAN single point (4 atoms, 16×16×16 k-mesh): 15 s on 4 vCPUs (AMD EPYC).", "Together these used 5.6 vCPU-minutes."]}}